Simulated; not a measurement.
{"formula": "C4H2KN3O", "space_group": "P2_1/c", "property": "relaxed structure and formation energy", "method": {"name": "r²SCAN+rVV10", "program": "dft", "known_error": "On molecular and organic crystals with hydrogen in our tests, none with a Hubbard U, it put 14 formation energies 0.1 eV per atom below their measured enthalpies, and made volumes 5% too small, on average. Its competing phases and elements may have used one too. Put on one zero, their energies agreed within 0.13 meV per atom in nine of ten, but about one magnetic run in fifty ended in another state."}, "notes": ["The hull is built from a list of measured and predicted phases of these elements, in the same method. Most of those were relaxed by a learned potential and then loosely by DFT, which in a few left the potential's cell as it was.", "An organic compound can lie far above the hull and still keep, since its bonds change only over high barriers.", "The groups are judged by their atoms' distances, and leave out bonds to metals.", "A label such as C1 counts that element's sites, in the structure's order.", "The formation energy is relative to bcc K, graphite, O₂ molecules, N₂ molecules and H₂ molecules.", "Our list of phases has no other structure of this formula, so none was compared.", "The gap in r²SCAN+rVV10 is typically 20 to 30% too narrow, by our tests."], "values": {"formation_energy_eV_per_atom": -0.34, "energy_above_hull_meV_per_atom": 193, "cohesive_energy_eV_per_atom": 5.22, "band_gap_eV": 4.13, "gap_is_direct": false, "least_direct_gap_eV": 4.19, "density_g_per_cm3": 1.68, "volume_Å3_per_atom": 13.21, "magnetic_order": "none", "covalent_groups_of_non_metals_per_formula_unit": {"C4H2N3O": 1}, "dimensions_of_bonding": 2, "is_polar": false, "nearest_neighbours_Å": {"N–H": 1.01, "C–N": 1.17, "C–O": 1.26, "C–C": 1.39, "K–O": 2.68}, "neighbours": {"K": "2 O at 2.68 and 2.74 Å and 6 N at 2.82 to 3.31 Å", "C1": "1 O at 1.26 Å, 1 N at 1.34 Å and 1 C at 1.45 Å", "C2 and C4": "1 N at 1.17 Å and 1 C at 1.39 Å (N–C–C 177°)", "C3": "3 C (2 at 1.39 and 1 at 1.45 Å)", "O": "1 C at 1.26 Å and 2 K at 2.68 and 2.74 Å", "N1": "1 C at 1.17 Å and 3 K (1 at 2.82, 1 at 2.87 and 1 at 3.17 Å)", "N2": "2 H at 1.01 and 1.02 Å (117° apart), 1 C at 1.34 Å and 1 K at 3.31 Å", "N3": "1 C at 1.17 Å and 2 K at 2.88 and 2.90 Å", "H1": "1 N at 1.02 Å, facing 1 O at 1.84 Å (N–H···O 168°)", "H2": "1 N at 1.01 Å, facing 1 N at 2.44 Å (N–H···N 120°)"}, "shortest_distances_of_other_pairs_Å": {"K–C": 3.39, "K–K": 3.75}, "lowest_mixture_of_other_formulas": [{"formula": "C3H6N6", "space_group": "P2_1/c", "share_of_atoms": 0.455, "formation_energy_eV_per_atom": -0.23}, {"formula": "KCON", "space_group": "R-3c", "share_of_atoms": 0.364, "formation_energy_eV_per_atom": -1.178, "structure_is_from": "our own calculations"}, {"formula": "C", "share_of_atoms": 0.182}], "energy_above_that_mixture_meV_per_atom": 193}, "measured": ["Measured at 298 K: a = 8.249 Å, b = 3.859 Å, c = 19.218 Å and β = 93.17° (Schlueter and Geiser, Acta Crystallographica C, 2003; COD 2013859). The relaxed volume is 4.8% smaller. In the measured cell, the relaxed fractional coordinates put every atom but H within 0.09 Å of its measured place, and every H within 0.31 Å. A measured place of H is often rough, above all where it was found with X-rays, which hardly see H and put it too near the atom that it is bonded to.", "Measured: volume 13.88 Å³/atom (298 K, diffraction)."], "structure": {"cell": {"a": 8.175, "b": 3.748, "c": 19.017, "beta": 94.06}, "sites": [["K", "4e", 0.153, 0.1825, 0.0962], ["C", "4e", 0.167, 0.229, 0.325], ["C", "4e", 0.2432, 0.5616, 0.9365], ["C", "4e", 0.2938, 0.0992, 0.3757], ["C", "4e", 0.4592, 0.1428, 0.3656], ["O", "4e", 0.0183, 0.1936, 0.3365], ["N", "4e", 0.1932, 0.6939, 0.9861], ["N", "4e", 0.2111, 0.117, 0.7655], ["N", "4e", 0.4038, 0.6873, 0.1459], ["H", "4e", 0.124, -0.0146, 0.7342], ["H", "4e", 0.3293, 0.0621, 0.758]], "relaxed_in": "r²SCAN+rVV10", "before_relaxation": {"source": "a measured one from the Crystallography Open Database", "space_group": "P2_1/c", "cell": {"a": 8.249, "b": 3.859, "c": 19.218, "beta": 93.17}, "sites": [["K", "4e", 0.1576, 0.166, 0.0981], ["C", "4e", 0.1641, 0.2152, 0.3271], ["C", "4e", 0.2408, 0.5604, 0.9378], ["C", "4e", 0.2894, 0.0938, 0.3762], ["C", "4e", 0.4548, 0.1354, 0.365], ["O", "4e", 0.0172, 0.1763, 0.3384], ["N", "4e", 0.1954, 0.6841, 0.9878], ["N", "4e", 0.2075, 0.1317, 0.7681], ["N", "4e", 0.4103, 0.674, 0.1458], ["H", "4e", 0.1343, 0.0598, 0.7379], ["H", "4e", 0.3086, 0.1056, 0.7605]]}}, "notes_on_the_results": {"notes": ["DFT reaches this structure both by itself and after a learned potential has taken the relaxation's first steps. No distortion of lower symmetry was looked for, except any that an order of spins or orbitals brings, so the crystal may be unstable against one.", "The strongest bonds, judged by their lengths, form layers, and the shortest contact between those is O–H at 1.84 Å. Between atoms other than H it is O–N at 2.85 Å.", "The relaxed crystal is itself among the listed phases, and the Materials Project or the COD lists a sample in its space group.", "No moments survive from a start with parallel spins.", "The band gap is indirect, from a point near k = (0.2, 0.17, 0.47) to the zone-boundary point k = (0.5, 0.5, 0). The least direct gap lies at Γ. Here k is in the reciprocal axes of the conventional cell."]}, "run_times": {"relaxation_and_ground_state": ["The learned potential PET-MAD, first guess at the structure, which DFT may not use (44 atoms): 24 s on 4 vCPUs (AMD EPYC).", "r²SCAN+rVV10 single point, 2 runs (44 atoms, 16 k-points, spin-polarised): 11 to 12 s each on 16 vCPUs (AMD EPYC).", "r²SCAN+rVV10 relaxation, 3 runs (44 atoms): from 18 s (15 k-points, 10 steps) to 24 s (72 k-points, 2 steps) on 16 vCPUs (AMD EPYC), summing to 64 s.", "r²SCAN+rVV10 single point with band energies, 2 runs (44 atoms, 16 k-points): 17 s (bands at 67 k-points) and 22 s (bands at 71 k-points) on 16 vCPUs (AMD EPYC).", "Together these used 35 vCPU-minutes."]}}